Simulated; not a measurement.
{"step": "C2H5* → C2H4* + H*", "face": "NiSi(010)", "about": "Part of a network of reactions for the thermal atomic layer deposition of NiSi on itself. The slab was cut from the crystal at rev-vdW-DF2's lattice (a = 5.156, b = 3.364, c = 5.600 Å), and is 6.7 Å thick, with its lowest 40% of atoms held and Ni and Si outermost. In rev-vdW-DF2 its surface energy is 16% above that of the lowest face that was tried, (111), at chemical potentials midway between those of the film's equilibria with its two neighbouring solids. In rev-vdW-DF2's tests of this slab with Cl, CO and an adatom, a finer k-mesh than the energies' moved an energy of adsorption by up to 0.01 eV (0.9%), a wider cell (where the site was the same) by 0.05 eV (3.9%), and more held layers by 0.03 eV (2.3%), where the percentages are of those energies' mean size. Large adsorbates in the wide cell also shift the top atoms sideways, by up to 0.5 Å, which those tests don't cover. ", "method": "Plane-wave PAW DFT in our DFT code. rev-vdW-DF2 made the structures and vibrations, from starts that learned potentials proposed, and r²SCAN+rVV10, optB88-vdW and RPBE are single points on those structures. optB88-vdW is close kin to rev-vdW-DF2, so their agreement shows little, and RPBE has no dispersion, so it binds large fragments too weakly. A star marks what is adsorbed. Each fragment is alone in its cell on a clean face, where a film that grows is crowded and rough. Energies are electronic, with no zero-point energy unless they say so. The slab is Ni40Si40, with its lowest 32 atoms held, in a cell of 1.16 nm² by 22.5 Å, with a dipole correction. Its k-mesh is 2×2 shifted for structures and 3×3 shifted for energies, which are extrapolated from a Gaussian smearing of 0.2 eV. Each energy had a search for lower electronic states. rev-vdW-DF2's also tested for a magnet, and the other methods have spin only where it found one. Wavenumbers are with the slab held still, so by the reduced mass the stretch of a bond to one of its atoms is too low, by up to about half where that atom is much the lighter. Reactants and products are each at their lowest found, and apart, from runs that aren't among those timed here. Atoms count as bonded within 1.22 times the sum of their covalent radii plus 0.1 Å, and hollows of different stacking aren't told apart.", "search": "The learned potential PET-MAD began 18 scans and 40 guesses with the bonds half made, and refined the lowest, which it also tried at 24 other places. Another learned potential climbed from 32 copies of the lowest tops. DFT tried 3 of the lowest paths, and a lower one may exist. Moves between sites and conformers are taken to be faster than the step. One calculator jumped between all these structures, which is the likely cause of any warning on its trajectory's energy.", "known_errors": ["Against 15 barriers of small molecules on Ru, Rh, Ir and NiAl, derived from measurements (three are those of functionals that match molecular beams, one of them RPBE), the mean absolute error was 0.41 eV (46% of the mean size) in rev-vdW-DF2, 0.50 (55%) in r²SCAN+rVV10, 0.35 (39%) in optB88-vdW and 0.16 (18%) in RPBE. On average rev-vdW-DF2 put the 7 from the gas 0.56 eV (77%) too low, the 5 splittings on the surface 0.29 eV (31%) too low and the 3 recombinations 0.28 eV (22%) too high. In rev-vdW-DF2, 29 differences between them of over 0.2 eV (0.87 on average) were 58% off, and 86% had the right sign. So rev-vdW-DF2 missed our pass mark (0.2 eV and 25%, with differences under 50% off and 85% right in sign). RPBE met it. Trends between faces are barely tested. No measured case had a halogen, a precursor or a large ligand, or was on Mo or a silicide.", "A random 162 steps were searched again on PET-MAD alone, about three times as hard and from another seed. In rev-vdW-DF2 its top was over 0.1 eV lower (about 14% of a typical barrier) in 24, and that much higher in 11. Only 10 of the lower ones were converged saddles that lead to the products, and those were at most 0.5 eV lower.", "As a test of the program alone, VASP made r²SCAN+rVV10 single points on the same structures for 1099 steps of smaller fragments without spin. Its barriers differed from our DFT code's by a mean 0.004 eV (0.6% of their mean size), and by at most 0.03."], "outcome": "The top is a saddle that was converged on DFT's forces, with a negative curvature along its mode. DFT relaxations from its two sides gave the structures before and after it. Those could stop at 0.05 eV/Å, so either may be a shelf and no true minimum.", "top_above_the_reactants_eV": {"rev-vdW-DF2": 1.3, "r²SCAN+rVV10": 1.35, "optB88-vdW": 1.39, "RPBE": 1.47, "range": "0.17 eV, 12% of their mean size (0.09 eV without RPBE)"}, "reaction_energy_eV": {"rev-vdW-DF2": -0.43, "r²SCAN+rVV10": -0.63, "optB88-vdW": -0.4, "RPBE": -0.22, "range": "0.41 eV, 98% of their mean size (0.23 eV without RPBE)", "signs": "agree"}, "rates": {"about": "By transition-state theory, at kT/h over the highest in free energy of the top and the two sides, with no tunnelling, diffusion or count of equivalent paths. Where two fragments meet, a constant is per site, and is to be multiplied by both coverages. The adsorbate's atoms vibrate harmonically on a rigid slab, with imaginary modes and those under 50 cm⁻¹ raised to that, which understates the entropy of what is loosely bound.", "°C": [200, 300, 400], "forward": {"rev-vdW-DF2_zero_point_change_to_the_top_eV": -0.15, "rev-vdW-DF2_prefactor_over_the_top_at_300_°C_per_s": "1.5e+12", "log10_rate_constant_per_s": {"rev-vdW-DF2": [-0.1, 2.1, 3.6], "r²SCAN+rVV10": [-0.5, 1.7, 3.3], "optB88-vdW": [-1.1, 1.3, 2.9], "RPBE": [-1.8, 0.6, 2.4], "range": [1.7, 1.5, 1.2], "range_without_RPBE": [1.0, 0.8, 0.7]}}, "backward": {"rev-vdW-DF2_zero_point_change_to_the_top_eV": -0.06, "rev-vdW-DF2_prefactor_over_the_top_at_300_°C_per_s": "2.2e+13", "log10_rate_constant_per_s": {"rev-vdW-DF2": [-4.5, -1.3, 0.9], "r²SCAN+rVV10": [-7.2, -3.5, -1.0], "optB88-vdW": [-5.2, -1.9, 0.4], "RPBE": [-4.1, -1.0, 1.2], "range": [3.1, 2.5, 2.2], "range_without_RPBE": [2.7, 2.2, 1.9]}}}, "in_rev-vdW-DF2": {"apart": {"C2H5*": "C to 1 Si", "C2H4*": "C to 1 Si (×2)", "H*": "H to 1 Si"}, "along_the_path": {"before": {"eV_against_the_top_on_the_structures_mesh": -1.3, "parting_C4–H7_Å": 1.1, "bonded": "C to 1 Si"}, "top": {"eV_against_the_top_on_the_structures_mesh": 0.0, "parting_C4–H7_Å": 1.73, "bonded": "C to 1 Si; C to 1 Ni; H to 1 Ni"}, "after": {"eV_against_the_top_on_the_structures_mesh": -0.24, "parting_C4–H7_Å": 2.43, "bonded": "C to 1 Si; C to 1 Ni and 1 Si; H to 2 Ni"}}, "at_the_top": {"bonds_to_the_slab_Å": {"C1–Si(s)": [1.89], "C4–Ni(s)": [2.13], "H7–Ni(s)": [1.52]}, "own_bonds_Å": {"C1–H2": 1.1, "C1–H3": 1.1, "C1–C4": 1.54, "C4–H5": 1.1, "C4–H6": 1.1}, "bader_charge_e": -0.77, "bader_charges_e": {"C1": -0.65, "H2": 0.03, "H3": 0.01, "C4": -0.16, "H5": 0.03, "H6": 0.02, "H7": -0.05}, "work_function_eV": {"clean": 5.01, "with_it": 4.67}, "d_band_centre_of_the_bonded_atoms_when_clean_eV": -1.77, "largest_move_of_a_slab_atom_Å": 0.29, "wavenumbers_cm-1": "880i 98 147 186 386 508 617 640 697 919 961 1061 1104 1185 1364 1384 1786 2940 2964 2995 3032", "structure_Å": "C1 0.00 0.00 1.91; H2 0.28 -0.86 2.54; H3 -1.04 0.28 2.15; C4 1.01 1.16 2.07; H5 1.93 0.87 2.58; H6 0.56 2.01 2.60; H7 1.42 2.51 1.07; Si(s) 0.32 -0.30 0.08; Ni(s) 1.90 1.40 0.15"}}, "run_times": ["a search for a fragment's poses with the learned potential PET-MAD (87 atoms): 153 s on 16 vCPUs (AMD EPYC).", "a search for a step's saddles with the learned potential PET-MAD (87 atoms): 528 s on 16 vCPUs (AMD EPYC).", "rev-vdW-DF2 search for a saddle and its ends in our DFT code, with the learned potential PET-MAD choosing the steps (87 atoms): 697 s on 16 vCPUs (AMD EPYC).", "rev-vdW-DF2 relaxation of a slab in our DFT code (80 atoms): 40 s on 16 vCPUs (Intel Xeon).", "rev-vdW-DF2 single point on a slab in our DFT code, with a search for lower electronic states, 3 runs (80 to 87 atoms): 25 to 494 s each on 16 vCPUs (AMD EPYC, Intel Xeon).", "r²SCAN+rVV10 single point on a slab in our DFT code, with a search for lower electronic states, 2 runs (80 to 87 atoms): 243 to 264 s each on 16 vCPUs (AMD EPYC, Intel Xeon).", "optB88-vdW single point on a slab in our DFT code, with a search for lower electronic states, 2 runs (80 to 87 atoms): 48 to 83 s each on 16 vCPUs (AMD EPYC, Intel Xeon).", "RPBE single point on a slab in our DFT code, with a search for lower electronic states, 2 runs (80 to 87 atoms): 28 to 53 s each on 16 vCPUs (AMD EPYC).", "searches for saddles and their ends with a learned potential, and not DFT (87 atoms): 17 s on one shared H100.", "rev-vdW-DF2 force constants of an adsorbate by finite differences in our DFT code, 2 runs (87 atoms): 335 to 1,054 s each on 16 vCPUs (Intel Xeon)."]}